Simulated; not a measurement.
{"formula": "Ta2WSe6", "space_group": "C2/m", "property": "one free layer's structure and bands, and the energy to peel it off the crystal", "method": {"name": "r²SCAN+rVV10", "program": "dft", "known_error": "In our tests its exfoliation energies lay within the wide scatter of measurements for three crystals and 35% under the one measurement for a fourth, and of gapless layers only graphene has been compared, whose work function it put 0.3 eV too low."}, "notes": ["The layer's values leave out spin–orbit coupling.", "The shortest contact between the crystal's layers is Se–Se.", "The layer was relaxed with about 14 Å of vacuum between its images, keeping its symmetry, and wasn't tested for distortions or unstable vibrations. Its cell is converged to about 0.3% by its stress, with any steps made between relaxations in fixed cells.", "The space group and the ground state are the bulk crystal's, as are the sizes of the errors in the later notes, though their warnings about the method hold for the layer too."], "caution": "Some of these results are doubtful; see the notes after them.", "values": {"exfoliation_energy_meV_per_Å2": 23.0, "exfoliation_energy_meV_per_atom": 78, "exfoliation_energy_from_a_better_stacking_meV_per_Å2": 24.0, "layer_band_gap_eV": 0.0, "layer_work_function_eV": 5.28, "layer_magnetic_order": "none", "layer_thickness_between_outermost_nuclei_Å": 3.58, "layer_strain_when_freed_percent": {"least": -0.4, "greatest": -0.2}, "layer_spacing_in_the_crystal_Å": 6.47, "shortest_contact_between_layers_Å": 3.61}, "structure": {"free_layer": {"layer_group_in_its_standard_setting": "c2/m11", "cell": {"a": 3.436, "b": 9.01, "gamma": 100.99}, "columns": ["element", "x", "y", "height_Å"], "atoms": [["Ta", 0.3536, 0.7071, -0.04], ["Ta", 0.6464, 0.2929, 0.04], ["W", 0.0, 0.0, 0.0], ["Se", 0.8905, 0.7811, -1.788], ["Se", 0.5488, 0.0977, -1.74], ["Se", 0.2208, 0.4416, -1.422], ["Se", 0.7792, 0.5584, 1.422], ["Se", 0.4511, 0.9023, 1.74], ["Se", 0.1095, 0.219, 1.788]], "relaxed_in": "r²SCAN+rVV10"}, "bulk_crystal": {"cell": {"a": 16.442, "b": 3.444, "c": 7.513, "beta": 111.42}, "sites": [["Ta", "4i", 0.3527, 0, 0.7094], ["W", "2a", 0, 0, 0], ["Se", "4i", 0.1679, 0, 0.0628], ["Se", "4i", 0.1738, 0, 0.5669], ["Se", "4i", 0.4907, 0, 0.2499]], "relaxed_in": "r²SCAN+rVV10", "starting_structure": "a calculated one from the Alexandria database"}}, "ground_state": {"method": "r²SCAN+rVV10", "program": "dft", "energy_above_hull_meV_per_atom": 61, "magnetic_order": "none"}, "notes_on_the_results": {"notes": ["By an estimate from runs of rigid layers, the crystal would gain 1.0 meV/Å² by sliding its layers to another stacking.", "The layer's bands touch or nearly do, so in this method any gap is under 0.05 eV."]}, "run_times": {"this_property": ["r²SCAN+rVV10 single point, 12 runs (9 atoms): from 11 s (96 k-points, cell with vacuum) to 45 s (96 k-points, spin-polarised, cell with vacuum) on 16 vCPUs, summing to 5.8 min.", "r²SCAN+rVV10 relaxation in a fixed cell, 5 runs (9 atoms, 96 k-points, cell with vacuum): from 16 s (6 steps) to 37 s (5 steps) on 16 vCPUs, summing to 1.9 min.", "r²SCAN+rVV10 single point with band energies (9 atoms, 96 k-points, bands at 116 k-points, cell with vacuum): 20 s on 16 vCPUs (AMD EPYC).", "Together these used 2.2 vCPU-hours."]}}